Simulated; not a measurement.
{"formula": "C4H4Li2O6", "space_group": "Cc", "property": "lattice thermal conductivity", "of": {"temperature_K": 300}, "method": {"name": "the phonons' Boltzmann equation with three-phonon, four-phonon and isotope scattering, and wave-like tunnelling between branches, on forces from r²SCAN+rVV10", "program": "The DFT code, and phono3py 4.13, with our own scripts for the force constants, the four-phonon rates and the isotopes' scattering", "known_error": "In our test of r²SCAN near 300 K on 44 crystals that are bonded in three dimensions, it lay typically 13% above single crystals' measured values and 50% above polycrystals', and one in ten was off by a factor of 2. None of those was a metal or a magnet, or held hydrogen. Our first tests had four-phonon rates from the quartic constants alone. With this record's method, on r²SCAN's or r²SCAN+rVV10's forces from the DFT code, 68 crystals' conductivities near 300 K lay a median of 12% above their measured values, and missed them by a factor of 1.3 on average. Most of those have no molecular ion."}, "notes": ["The conductivity is a mean over directions, for the perfect lattice as it is at 0 K, whether or not that survives to this temperature.", "The force constants were fitted to the forces in 142 randomly displaced supercells, with Born charges found by perturbation theory with r²SCAN.", "The strongest bonds set the cubic forces' share, which says little of a loosely held atom.", "The carriers' medians are weighted by the heat that each mode carries, and that of the free path needn't be the product of the other two. These medians follow whichever modes still carry the heat, so more scattering can raise them.", "The carriers' speed along a direction is only its part that way, and the figures that name no direction are of the mean.", "Branches are counted from the lowest at each wavevector.", "The phonons' mesh has 210 wavevectors, and a listed mode's share of the heat is that of all its equivalent wavevectors together. The modes nearest Γ also stand for the longer waves that the mesh misses, so their shares, and those of the lowest frequencies, depend on the mesh.", "Tunnelling between branches is in the conductivity, and is left out of the shares of the heat and of the medians.", "Hydrogen's zero-point motion is large, and its effect on the force constants is left out. In our test, r²SCAN gave LiH 1.5 times its measured conductivity, and NaH 3 times a pressed pellet's.", "An element's sites are numbered in the order in which the structure lists them.", "Wavevectors q are in the reciprocal axes of the conventional cell.", "The remaining notes are on the crystal's structure and ground state.", "The gap in r²SCAN+rVV10 is typically 20 to 30% too narrow, by our tests."], "caution": "Some of these results are doubtful; see the notes after them.", "structure": {"cell": {"a": 9.644, "b": 5.346, "c": 11.136, "beta": 93.75}, "sites": [["Li", "4a", 0, 0.0352, 0], ["Li", "4a", 0.2178, 0.4008, 0.1416], ["H", "4a", 0.1855, 0.084, 0.7068], ["H", "4a", 0.2454, 0.278, 0.4254], ["H", "4a", 0.3162, 0.1074, 0.9201], ["H", "4a", 0.4119, 0.1742, 0.724], ["C", "4a", 0.0331, 0.4762, 0.4408], ["C", "4a", 0.379, 0.0145, 0.2484], ["C", "4a", 0.3874, 0.0341, 0.3875], ["C", "4a", 0.4773, 0.2034, 0.1978], ["O", "4a", 0.0771, 0.2564, 0.4284], ["O", "4a", 0.1003, 0.3506, 0.9946], ["O", "4a", 0.1056, 0.341, 0.7152], ["O", "4a", 0.2436, 0.0694, 0.2016], ["O", "4a", 0.3484, 0.2757, 0.4234], ["O", "4a", 0.4257, 0.392, 0.1439]], "relaxed_in": "r²SCAN+rVV10", "starting_structure": "a measured one from the Crystallography Open Database"}, "values": {"conductivity_W_per_m_K": 2.7, "conductivity_by_axis_W_per_m_K": {"a": 3.7, "b": 2.9, "c": 1.4}, "isotopically_pure_conductivity_W_per_m_K": 2.7, "conductivity_in_100_nm_grains_W_per_m_K": 2.2, "conductivity_by_axis_within_one_100_nm_grain_W_per_m_K": {"a": 3.1, "b": 2.3, "c": 1.2}, "frequency_below_which_heat_is_carried_in_100_nm_grains_cm-1": {"50%": 70, "90%": 144}, "percent_of_heat_by_the_lowest_three_branches_in_100_nm_grains": 54, "lattice_thermal_diffusivity_mm2_per_s": 1.3, "isochoric_heat_capacity_MJ_per_m3_K": 2.14, "heat_carriers": {"median_free_path_nm": null, "median_speed_km_per_s": 2.3, "median_lifetime_ps": null, "percent_of_heat_capacity_that_carries_half_the_heat": null}, "heat_carriers_along_the_best_direction": {"median_speed_km_per_s": 1.9, "median_lifetime_ps": null, "percent_of_heat_capacity_that_carries_half_the_heat": null}, "heat_carriers_along_the_worst_direction": {"median_speed_km_per_s": 1.3, "median_lifetime_ps": null, "percent_of_heat_capacity_that_carries_half_the_heat": null}, "frequency_below_which_heat_is_carried_cm-1": {"50%": 60, "90%": 132}, "percent_of_heat_by_frequency_cm-1": {"0 to 20": 2, "20 to 40": 23, "40 to 60": 26, "60 to 80": 15, "80 to 100": 10, "100 to 120": 10, "120 to 140": 5, "140 to 160": 3, "160 to 180": 1, "180 to 200": 1, "over 200": 4}, "percent_of_heat_by_branch": {"1": 21, "2": 25, "3": 14, "4": 7, "5": 8, "6": 3, "7 to 96": 21}, "modes_that_carry_the_most_heat": [{"branch": 2, "at": "q = (1/5, 1/7, 0)", "equivalent_wavevectors": 4, "frequency_cm-1": 37, "speed_km_per_s": 3.2, "lifetime_ps": null, "percent_of_heat": null}, {"branch": 3, "at": "q = (0, 1/7, 0)", "equivalent_wavevectors": 2, "frequency_cm-1": 52, "speed_km_per_s": 5.4, "lifetime_ps": null, "percent_of_heat": null}, {"branch": 2, "at": "q = (0, 1/7, 0)", "equivalent_wavevectors": 2, "frequency_cm-1": 31, "speed_km_per_s": 3.2, "lifetime_ps": null, "percent_of_heat": null}, {"branch": 2, "at": "q = (1/5, 0, 0)", "equivalent_wavevectors": 2, "frequency_cm-1": 24, "speed_km_per_s": 3.3, "lifetime_ps": null, "percent_of_heat": null}, {"branch": 3, "at": "q = (1/5, 0, 0)", "equivalent_wavevectors": 2, "frequency_cm-1": 50, "speed_km_per_s": 5.8, "lifetime_ps": null, "percent_of_heat": null}, {"branch": 1, "at": "q = (1/5, 1/7, 0)", "equivalent_wavevectors": 4, "frequency_cm-1": 28, "speed_km_per_s": 2.6, "lifetime_ps": null, "percent_of_heat": null}, {"branch": 1, "at": "q = (0, 1/7, 1/3)", "equivalent_wavevectors": 4, "frequency_cm-1": 36, "speed_km_per_s": 2.6, "lifetime_ps": null, "percent_of_heat": null}, {"branch": 1, "at": "q = (1/5, 0, 0)", "equivalent_wavevectors": 2, "frequency_cm-1": 19, "speed_km_per_s": 2.6, "lifetime_ps": null, "percent_of_heat": null}], "heat_capacity_weighted_anharmonic_linewidth_percent_of_frequency": 2.3, "cubic_forces_at_classical_thermal_displacements_percent_of_harmonic": 13, "four_phonon_percent_of_heat_carrying_phonons_scattering": 12, "tunnelling_percent_of_conductivity": 13}, "ground_state": {"method": "r²SCAN+rVV10", "program": "dft", "energy_above_hull_meV_per_atom": 128, "magnetic_order": "none"}, "notes_on_the_results": {"notes": ["The isotopes' scattering is by Tamura's formula, with each atom's density of modes from our own sum over 10,416 wavevectors, in place of phono3py's widths.", "The four-phonon rates are our own sum of the golden rule. Beside the quartic constants, their amplitude has the cubic ones in second order, which cancel much of the quartic term where stiff bonds swing.", "Resonances, which the three-phonon rates already count, are subtracted from the four-phonon ones, and a rate that then falls below zero is set to zero.", "The conductivity along c may not be converged, since the mesh of phonons has no more wavevectors along c than the coarser one that checks it.", "In a piezoelectric crystal single modes' lifetimes are sensitive to the dynamical quadrupoles, which are left out. So the listed modes have no lifetimes or shares of the heat, and only the speed is given for the carriers.", "The conductivity would be 12% higher without four-phonon scattering, and 1% lower in the relaxation-time approximation.", "Our own correction for the longest sound waves, which phono3py's mesh samples poorly, gives 13% of the conductivity.", "The grains' walls are taken to scatter every phonon. The conductivity in grains includes 0.35 W/(m K) of tunnelling, which was calculated again with the walls' scattering added to the modes' widths. The values by axis within one grain include tunnelling.", "Tunnelling isn't calculated again for the mean values without four-phonon scattering and with one isotope of each element, but is held at 0.34 W/(m K).", "By the fitted force constants, the lowest optical mode at Γ is 53 cm⁻¹, moving the atoms mostly along b, with 68% of its kinetic energy on O (16% on O2 and 13% on O1) and 21% on C; and the lowest mode of the waves that double the cell, at q = (0, 0, 1/2), is 30 cm⁻¹, with 61% of its kinetic energy on O (12% on O1 and 12% on O2) and 28% on C. Under 40 cm⁻¹ the fit can be off by tens of cm⁻¹, and can hide a weak instability. A mode can be low because its atoms are heavy, so these shares needn't show which atom is held most loosely.", "In its harmonic spectrum, by frozen waves, a mode at Γ or on the zone's boundary is too soft, beside the calculation's noise, to be sure of its frequency or that it's real."]}, "run_times": {"this_property": ["Drawing of randomly displaced supercells: 7 s on 4 vCPUs (AMD EPYC).", "r²SCAN+rVV10 single point, 146 runs: from 5 s (160 atoms, 2 k-points) to 19 s (160 atoms, 2×2×2 k-mesh) on 16 vCPUs, summing to 23 min.", "r²SCAN DFPT permittivity and Born charges with their ground state (32 atoms, 30 k-points, further k-points of its own for the field's response): 12 s on 16 vCPUs (AMD EPYC).", "phono3py and our own script, phonon Boltzmann transport with three-phonon scattering and randomly sampled four-phonon processes, after a fit of force constants to given forces (32 atoms, 210 three-phonon q-points): 49 min on 60 vCPUs (AMD EPYC).", "Together these used 55 vCPU-hours."]}}